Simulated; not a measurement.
{"formula": "Ti2Co2Zn", "space_group": "P4/mbm", "property": "magnetic ordering temperature, exchange couplings and magnons", "method": {"name": "r²SCAN linear response, with a classical Monte Carlo", "program": "The DFT code and UppASD 6.0.2"}, "notes": ["The spins are turned slightly, with all the electrons free to relax, and the energy is mapped on E = −Σ J e·e over pairs of unit vectors, so a positive J favours parallel spins.", "The Curie–Weiss temperature is much rougher than an ordering temperature, and can have the wrong sign where couplings compete.", "A coupling's neighbours are the number of such pairs that an atom of its first site has, on average.", "The remaining notes are on the crystal's structure and ground state.", "r²SCAN puts the magnetic metals Cr, Fe and Co too low in energy beside many of their compounds, so one that has been made can seem unstable, most of all where that element is among its competing phases.", "r²SCAN can give a metal moments that are too large, or that the real one lacks, and can choose the wrong order."], "caution": "Some of these results are doubtful; see the notes after them.", "structure": {"cell": {"a": 6.807, "c": 2.908}, "sites": [["Ti", "4g", 0.1623, 0.6623, 0], ["Co", "4h", 0.3635, 0.8635, 0.5], ["Zn", "2b", 0, 0, 0.5]], "relaxed_in": "r²SCAN", "starting_structure": "a calculated one from the Alexandria database"}, "values": {"neel_temperature_K": 195, "mean_field_temperature_K": 236, "curie_weiss_temperature_K": 120, "model_keeps_the_order": true, "magnon_bandwidth_meV": 381, "fastest_magnon_speed_km_per_s": 91, "mean_spins_with_what_they_induce_μB": {"Co": 0.43}, "chief_couplings": [{"pair": "Co–Co", "distance_Å": 2.63, "neighbours": 1, "spins": "parallel", "J_meV": 2.8}, {"pair": "Co–Co", "distance_Å": 2.91, "neighbours": 2, "spins": "parallel", "J_meV": 6.6}, {"pair": "Co–Co", "distance_Å": 3.74, "neighbours": 4, "spins": "opposed", "J_meV": -2.4}, {"pair": "Co–Co", "distance_Å": 3.92, "neighbours": 2, "spins": "parallel", "J_meV": -0.6}, {"pair": "Co–Co", "distance_Å": 4.74, "neighbours": 8, "spins": "opposed", "J_meV": -0.9}, {"pair": "Co–Co", "distance_Å": 5.29, "neighbours": 2, "spins": "parallel", "J_meV": 1.4}, {"pair": "Co–Co", "distance_Å": 5.82, "neighbours": 2, "spins": "parallel", "J_meV": 8.8}, {"pair": "Co–Co", "distance_Å": 8.72, "neighbours": 2, "spins": "parallel", "J_meV": 2.0}]}, "ground_state": {"method": "r²SCAN", "program": "dft", "energy_above_hull_meV_per_atom": 143, "magnetic_order": "antiferromagnetic"}, "notes_on_the_results": {"notes": ["In this calculation it is a metal.", "All of one atom's couplings add up to: Co +61.1 meV. In such a sum each counts as positive where it favours this order. The model fades them out between 12 and 24 Å, and each sum is of the faded ones, though the chief couplings are given whole. In the model, parallel spins lie 15 meV per spin above this order, with the structure held.", "In the model this order is stable against every small turn, so no spiral, canting or other order lies lower.", "Moments this small change their size as they turn, which the model leaves out, so the temperatures may be wrong by a factor of two or more.", "The magnons are from linear spin-wave theory without anisotropy. The long waves' speed in the slowest direction couldn't be settled. The higher magnons would be broadened by the electrons' spin flips. The model holds these small moments at a fixed size, so its magnons may be far off.", "The response is on a k-mesh of 768 points, with a smearing of 0.1 eV.", "A metal's distant couplings converge slowly. In our test on 142 metals of up to 16 atoms, by the force theorem, a k-mesh 1.5 times as fine, with the couplings faded out by 36 Å, changed the mean-field temperature by a median 1%. It changed those stiffnesses and magnon speeds that we would give as values by a median 3%, and one in ten by over 14%, and it reversed the order's stability against small turns in 9 of the metals."]}, "run_times": {"this_property": ["r²SCAN single point (10 atoms, 108 k-points, spin-polarised, light settings): 19 s on 4 vCPUs (Intel Xeon).", "r²SCAN single point with exchange couplings (10 atoms, 768 k-points, spin-polarised): 13 min on 16 vCPUs (Intel Xeon).", "UppASD, classical Heisenberg Monte Carlo temperature scan with the model's ground state and spin waves (4 spins and 3,406 couplings per cell, supercells of some thousands of spins): 6.3 min on 4 vCPUs (AMD EPYC).", "Together these used 4.0 vCPU-hours."]}}